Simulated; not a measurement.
{"formula": "Sr2MnPdO6", "space_group": "R-3", "property": "magnetocrystalline anisotropy and orbital moments", "method": {"name": "r²SCAN with spin–orbit coupling, in the projected form, by second variation", "program": "dft", "known_error": "On insulators with first-row d³ or high-spin d⁵ ions in our tests, it missed the measured anisotropy by up to 0.35 meV per magnetic atom. On eight of those in the DFT code, second variation missed by up to 0.13 meV, which was half of that crystal's measured value, and gave the wrong sign for one with a tiny anisotropy. r²SCAN has no unique form for spins that can tilt. On 60 random magnets with small cells, in the DFT code but with older PAW data and coarser k-meshes, the spin–orbit part in its multicollinear form, which we trust less, differed from the projected form's by a median of 21%, and had the other sign for 6. In the projected form, second variation came within 10% of self-consistent runs for 56 of the 58 of those that had both."}, "notes": ["The anisotropy is for 0 K, and includes the dipolar energy. We haven't tested the orbital moments against measurements.", "The remaining notes are on the crystal's structure and ground state.", "In our tests on oxides, the gap in r²SCAN with a U missed measured ones by 0.5 eV on average, and was about as often too wide as too narrow.", "r²SCAN+U can choose the wrong magnetic order, or give one to a crystal that really has none."], "caution": "Some of these results are doubtful; see the notes after them.", "values": {"anisotropy_constant_MJ_per_m3": 0.051, "anisotropy_energy_meV_per_magnetic_atom": 0.037, "easy_axis": "c", "direction_is_clear_of_the_known_error": false, "spin_magnetisation_T": 0.3, "orbital_moments_μB": {"spins along c": {"Mn": -0.005, "Pd": 0.002}, "spins along a": {"Mn": -0.003, "Pd": 0.003}}}, "structure": {"cell": {"a": 5.54, "c": 13.202}, "sites": [["Sr", "6c", 0, 0, 0.2501], ["Mn", "3a", 0, 0, 0], ["Pd", "3b", 0, 0, 0.5], ["O", "18f", 0.0092, 0.4493, 0.7482]], "relaxed_in": "r²SCAN+U (U = 1.7 eV on Mn)", "starting_structure": "a calculated one from the Alexandria database"}, "ground_state": {"method": "r²SCAN+U", "program": "dft", "energy_above_hull_meV_per_atom": 64, "magnetic_order": "ferromagnetic"}, "notes_on_the_results": {"notes": ["Spin–orbit coupling is added to the collinear state by second variation. In r²SCAN the spin moments within atomic spheres are Mn 2.51, Pd 0.07 μB. This calculation leaves out the U, so its moments and gap differ from the ground state's. Without spin–orbit coupling, and on a rough k-mesh, the gap is about 0.3 eV.", "The easy axis comes out as c. Spins at right angles to it, along a, cost 0.0374 meV per magnetic atom more, so K = 0.051 MJ/m³, to within about 0.010 from the k-points and their smearing. K is less than semilocal functionals usually miss by in an insulator, so which direction is easier isn't settled.", "In meV per magnetic atom, the energy along a less that along c is made of +0.0374 from spin–orbit coupling in second variation and +0.0000 from the dipolar fields between the atoms (without a sample's shape). Half the change in each element's spin–orbit energy is Sr −0.0033, Mn +0.0322, Pd +0.0115, O −0.0076. That splits what two elements cause together equally between them, and would add up to the first part if second order were exact.", "Orbital moments are means over a site's atoms, projected on orthogonalised (Löwdin) atomic orbitals, in second variation, and positive where parallel to the atom's spin.", "The anisotropy field 2|K|/M would be 0.43 T and the hardness 0.85, but no field, magnetic hardness or energy product is given as a value, since K's sign isn't settled.", "The dipolar part is summed over the spin density of the run without spin–orbit coupling. It leaves out each atom's field on itself, taking an atom to be all the points that lie nearest to it. With touching spheres as the atoms, it would be +0.0014 meV per magnetic atom, in place of +0.0000.", "In its projected form, r²SCAN sees the spin density only along the direction that is being tested, so a tilt of the spins away from that direction has no exchange field.", "The finest k-mesh has 1,000 points, with a smearing of 0.05 eV. The directions are compared by their free energies at that smearing. The PAW data and the cutoff, of 594 eV, are the defaults of the DFT code."]}, "run_times": {"this_property": ["r²SCAN single point (10 atoms, 5×5×5 k-mesh, spin-polarised): 18 s on 4 vCPUs (Intel Xeon).", "NumPy and SciPy, dipolar sum over the spin density: 8 s on 4 vCPUs (Intel Xeon).", "r²SCAN single point with force-theorem magnetic anisotropy, continued from the converged state (10 atoms, 5×5×5 k-mesh, 10×10×10 k-mesh for the non-self-consistent bands, spin-polarised): 1.8 min on 4 vCPUs (Intel Xeon).", "Together these used 8.8 vCPU-minutes."]}}